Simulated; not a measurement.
{"film": "amorphous In–Ga–Zn oxide (In:Ga:Zn = 1:4:1)", "defect": "one H in an oxygen vacancy", "series": "Single H atoms in oxygen vacancies in amorphous In–Ga–Zn oxide (In:Ga:Zn = 1:4:1), from site to site", "method": "Plane-wave PAW DFT in our DFT code, at the one k-point (¼, ¼, ¼) and at the film's own fixed lattice. r²SCAN found the structures, with the middle of a smooth cutoff at 330 eV in the searches and then at 540 eV. HSE06, DD-PBE0 and HISS are single points at those structures, at 510 eV. DD-PBE0 has 1/ε∞ = 0.294 of exact exchange, by the film's calculated ε∞, and HISS is a double range-separated hybrid. An even number of electrons was relaxed without spin, and then tested for a lower magnetic state in r²SCAN, but in the hybrids only at saddles with a narrow gap. \"HSE06, relaxed\" is no single point, but has each structure converged again in HSE06. At each charge DFT relaxed starting structures about the site, and for a full shell that stayed there a learned potential proposed more. The lowest form at the site was taken, which needn't be the lowest in the cell. Where hops were searched, it then settled, step by step, into any lower minimum that it reaches with its electrons kept, either over less than 0.2 eV or, if that minimum is no hop away, by a way no higher than its lowest hop. Values are for the settled form unless they say otherwise. Only forms with the H on metal were searched, and a hydroxyl beside trapped electrons may lie lower. Further electrons count as the defect's if a metal within 4.2 Å of the H has a good share of them, so their trap may be a new bond beside it. Some starts at −1 moved metals or an O by 1 to 3 Å to make room for one, and how fast such a form arises is unknown. The learned potential followed up only the first round of those starts, and only where that gave a new or lower form. A formation energy has the Fermi level at the conduction edge, counts O from ½O₂ and H from ½H₂ at rest, and has Kumagai and Oba's correction for a charge's images. A level (q/q′) is the Fermi level at which those charges tie. Levels are counted from the same method's conduction edge in the perfect cell, with its atoms at rest, so a negative one is in the gap and a positive one in the band. That edge is at Γ, from a 2×2×2 mesh. Electrons that spread over more than a quarter of the atoms are the band's, and give no value. Atoms' shares and charges, lengths and harmonic wavenumbers are r²SCAN's. A free energy adds the ideal gas and three modes for each atom that comes or goes, and no other change in the film's vibrations or edges. To see whether the glass itself had relaxed, each full shell's form was undone, with any missing O put back in the best of up to 25 holes. A form one hop away wasn't, and may include such a gain. It's the end of one of the lowest few hops, and others may end lower. In, Ga and Zn count as bonded to O within 2.65, 2.35 and 2.5 Å, and to H within 2.45, 2.2 and 2.25. A bond to O is broken or made if it passes that by 0.15 Å on both sides. Coordinates are in Å from the O, the vacant site, the H or the middle of two H.", "film's_making": "The film is modelled by 8 cubic, periodic and stoichiometric cells of 174 atoms, with no surface and no hydrogen of their own. A learned potential cooled each from a melt, at 10 K/ps from 1,900 to 700 K, at no pressure. r²SCAN relaxed the cells to zero pressure, though a cube keeps a shear stress of about 1 GPa, and aged them: it put a vacancy (neutral, and +2) or a proton at each O, or a hydride beside each metal atom, relaxed, undid that and relaxed again, and kept any form that was over 0.04 eV lower with no O–O or metal–metal bond. A wider search can still find lower ones. A sputtered or ALD film isn't made so, and its structure may differ.", "known_errors": "At 34 sites r²SCAN's search was repeated with twice the effort and another seed. Of their 60 forms, 49 kept their energy within 0.05 eV. Seven came out lower, by up to 0.4 eV (about 30% of r²SCAN's gap), and four higher, by up to 0.75. Forms in five compositions were relaxed again in cells eight times as large, in r²SCAN at the lower cutoff and with no new search. Some bare vacancies then gave their electrons to the band, and fell by 0.4 to 1.5 eV (30% of r²SCAN's gap or more), so the small cell can hold forms that a film wouldn't. They were all three neutral ones whose filled level lay within 0.3 eV of the conduction edge, three of 13 from there to 0.7, and seven of nine at +1 within 0.6, but none of 13 deeper forms. With electrons kept at the defect, 39 levels moved by 0.05 eV (root mean square; 4% of that gap), and 81 formation energies by 0.06, but 20 others, in which more than five atoms move over 0.5 Å, by 0.18 (15%). At the same structures, 16 r²SCAN levels differed in VASP by 0.04 eV, and 40 formation energies by 0.07 (root mean squares; 3 and 5% of the gap). From each method's conduction edge, 29 levels lay on average 0.57 eV higher in r²SCAN than in the RPA with G₀W₀'s edge, and 0.40 higher in HSE06 (19 and 14% of G₀W₀'s gap). DD-PBE0's and HISS's differed from the RPA's by 2 and 5% of it (root mean squares), though their gaps are 17% wider. Those tests were made before starts that rearrange the film were added at −1. With about twice the starts, that form's energy then stayed within 0.05 eV at 11 of 16 sites, fell at two, by up to 0.7 eV (about half of r²SCAN's gap), and rose at three, by up to 0.5. In cells eight times as large, 20 forms with two electrons trapped beside one H were relaxed again too. Five of the nine whose filled level lay over r²SCAN's conduction edge or within 0.3 eV of it gave them to the band, but none of 11 deeper ones. With their electrons kept, their levels moved by 0.05 eV (root mean square; 3% of r²SCAN's gap). ", "lab_check": "We found no measured thermodynamic level or formation energy of this defect in an amorphous film, so those and their trends with composition are unchecked. In crystalline ZnO, r²SCAN makes H on an O site a shallow donor, as is observed. Five of hydrogen's harmonic wavenumbers in crystalline ZnO and In₂O₃ were 5.3% from measured ones in r²SCAN (root mean square, with the stretches' anharmonicity taken out), which just misses our bar of 5%. This defect's two were 8% low and 5% high. HSE06's gap of amorphous InGaZnO₄ is 21% under measured ones, and DD-PBE0's and HISS's are 8 to 9% over.", "cell": {"atoms": "In12 Ga48 Zn12 O102", "side_Å": 12.89, "film's_density_g/cm³": 5.53}, "site": "cell 7, site 170 (Ga2Zn), an O that was chosen at random, apart from its cell's others", "that_O_in_the_perfect_film": {"its_metals_(and_how_many_O_each_has)": "Ga at 1.82 Å (4 O), Ga at 1.83 Å (4 O), Zn at 2.02 Å (5 O)", "Bader_charge_e": -1.3, "electron's_potential_energy_over_the_mean_at_O_eV": -0.06, "atoms_within_3.5_Å_xyz": "O 0.00 0.00 0.00; Ga 1.54 0.41 -0.87; Ga -1.34 1.19 0.35; Zn -0.19 -1.83 0.85; O 1.33 -1.19 2.13; O -1.69 -2.28 -0.55; O 1.06 0.91 -2.62; O -1.49 2.37 -1.07; O -3.03 0.56 -0.08; O 2.89 -0.88 -0.64; O -1.46 1.86 2.05; O 2.46 2.00 -0.62; O 0.98 -3.29 0.05; O 0.41 -2.02 -2.79"}, "cell's_gap_eV": {"r²SCAN": 1.79, "HSE06": 2.99, "DD-PBE0": 4.14, "HISS": 3.94, "HSE06, relaxed": 3.04}, "calculated_static_permittivity_in_the_correction": 11.9, "charges": [{"charge": "+1", "starting_structures": "24", "hydrogen_is": "H on metal", "hydrogen": [{"nearest_O_Å": 2.638, "its_metals": "Ga at 1.71 Å (3 O), Ga at 1.80 Å (3 O)", "Bader_charge_e": -0.45}], "from_the_chosen_site_Å": 0.39, "film's_change": {"furthest_move": "O by 0.49 Å", "bonds_broken": "1 Ga–O", "bonds_made": "1 Ga–O"}, "atoms_within_3.5_Å_xyz": "H 0.00 0.00 0.00; Ga 1.46 0.12 -0.88; Ga -1.48 0.95 0.37; Zn -0.39 -2.42 0.90; O 1.01 -1.48 1.94; O -1.58 2.03 -1.09; O 0.92 0.56 -2.59; O 2.35 1.70 -0.62; O -1.53 1.53 2.05; O 2.75 -1.20 -0.63; O -3.07 0.19 -0.12; O -1.77 -2.59 -0.53; Zn -1.04 1.41 -2.97", "H's_wavenumbers_cm⁻¹": [1421, 900, 637], "formation_energy_eV": {"r²SCAN": 4.11, "HSE06": 4.21, "DD-PBE0": 4.73, "HISS": 4.84, "HSE06, relaxed": 4.23}, "of_which_the_images'_correction_in_r²SCAN_eV": 0.1, "a_lower_form_one_hop_away": {"hop": "from H on metal to a hydroxyl", "barrier_in_r²SCAN_eV": 0.89, "formation_energy_eV": {"r²SCAN": 3.54, "HSE06": 3.58, "DD-PBE0": 4.13, "HISS": 4.31}}, "to_add_for_a_free_energy_eV": {"for its H, against 0.05 bar of H₂": {"100 °C": 0.3, "250 °C": 0.42}, "note": "Those two gases can't be in equilibrium together. In H₂, water sets a far lower potential for O, which wasn't calculated."}}, {"charge": "0", "starting_structures": "11, of which 4 gave electrons to the conduction band", "hydrogen_is": "H on metal", "hydrogen": [{"nearest_O_Å": 2.62, "its_metals": "Ga at 1.60 Å (3 O), Ga at 2.07 Å (3 O)", "Bader_charge_e": -0.39}], "trapped_electrons": {"of_the_highest_filled_level": "Ga with 3 O has 27% (and gains 0.54 e), Ga with 3 O has 8% (and gains 0.29 e)", "closest_of_those_metals": "Ga–Ga at 3.45 Å, against 3.23 in the perfect film"}, "from_the_chosen_site_Å": 0.34, "film's_change": {"furthest_move": "Ga by 0.23 Å"}, "trapped_electrons'_Kohn–Sham_level_eV": {"r²SCAN": 0.12, "HSE06": -0.39, "DD-PBE0": -1.38, "HISS": -0.92, "HSE06, relaxed": -0.58}, "formation_energy_eV": {"r²SCAN": 4.77, "HSE06": 4.73, "DD-PBE0": 4.81, "HISS": 5.1, "HSE06, relaxed": 4.71}}, {"charge": "−1", "starting_structures": "103, of which 18 gave electrons to the conduction band, 5 trapped their charge elsewhere in the film and 3 went to another place or bonding", "hydrogen_is": "H on metal", "hydrogen": [{"nearest_O_Å": 2.624, "its_metals": "Ga at 1.59 Å (3 O), Zn at 1.79 Å (4 O)", "Bader_charge_e": -0.42}], "trapped_electrons": {"of_the_highest_filled_level": "In with 3 O has 21% (and gains 0.75 e), Ga with 3 O has 14% (and gains 0.50 e)", "closest_of_those_metals": "In–Ga at 2.59 Å, against 3.06 in the perfect film"}, "from_the_chosen_site_Å": 0.58, "film's_change": {"furthest_move": "O by 1.43 Å", "move_over_0.5_Å": "4 O, 1 Zn and 3 Ga", "bonds_broken": "3 In–O, 2 Ga–O and 2 Zn–O", "bonds_made": "1 Ga–O and 2 Zn–O"}, "atoms_within_3.5_Å_xyz": "H 0.00 0.00 0.00; Ga -1.09 1.15 0.00; Zn 0.13 -1.70 0.55; O 1.66 -1.03 1.75; O -1.29 -2.14 -1.01; O 0.44 -0.04 -2.69; O -1.15 1.92 1.65; O -2.80 0.57 -0.45; Ga 2.19 0.61 -1.80; O -1.19 2.27 -1.46; O 2.41 1.79 -0.44; O 1.40 -2.79 -0.46; Ga -0.61 -1.67 -2.65; O -0.84 -2.85 1.73; Zn -3.17 -1.23 -0.69", "H's_wavenumbers_cm⁻¹": [1848, 787, 669], "trapped_electrons'_Kohn–Sham_level_eV": {"r²SCAN": -1.14, "HSE06": -1.9, "DD-PBE0": -2.93, "HISS": -2.55, "HSE06, relaxed": -1.91}, "formation_energy_eV": {"r²SCAN": 4.79, "HSE06": 4.43, "DD-PBE0": 4.05, "HISS": 4.48, "HSE06, relaxed": 4.39}, "of_which_the_images'_correction_in_r²SCAN_eV": 0.05, "to_add_for_a_free_energy_eV": {"note": "Those two gases can't be in equilibrium together. In H₂, water sets a far lower potential for O, which wasn't calculated."}}], "level_(+1/−1)_from_the_conduction_edge_eV": {"r²SCAN": 0.34, "HSE06": 0.11, "DD-PBE0": -0.34, "HISS": -0.18, "HSE06, relaxed": 0.08}, "that_level_with_the_lower_forms_one_hop_away_eV": {"r²SCAN": 0.62, "HSE06": 0.42, "DD-PBE0": -0.04, "HISS": 0.09}, "stable_charge_at_the_conduction_edge,_before_any_hop": {"r²SCAN": "+1", "HSE06": "+1", "DD-PBE0": "−1", "HISS": "−1", "HSE06, relaxed": "+1"}, "those_methods_agree_on_it": false, "formation_energy_of_this_site's_vacancy_with_no_H,_before_any_settling_elsewhere,_by_charge_eV": {"+2": {"r²SCAN": 5.17, "HSE06": 5.38, "DD-PBE0": 6.36, "HISS": 6.31, "HSE06, relaxed": 5.42}, "0": {"r²SCAN": 3.91, "HSE06": 3.8, "DD-PBE0": 3.9, "HISS": 4.28, "HSE06, relaxed": 3.79}}, "energy_of_filling_it_from_H₂,_for_each_H,_with_electrons_at_the_conduction_edge_eV": {"from charge 0 to +1": {"r²SCAN": 0.19, "HSE06": 0.42, "DD-PBE0": 0.83, "HISS": 0.56, "HSE06, relaxed": 0.44}, "from charge +2 to +1": {"r²SCAN": -1.06, "HSE06": -1.16, "DD-PBE0": -1.63, "HISS": -1.47, "HSE06, relaxed": -1.18}}, "notes": ["At charge 0, in r²SCAN, HSE06 and relaxed HSE06, the highest filled level lies over the conduction edge or within 0.6 eV of it, so in a larger cell the band may take its electrons.", "In HISS, the other charge is the stable one after that hop."], "note_on_the_runs": "A run of rough relaxations has up to four, with the time of all and the steps of the longest.", "run_times": ["rough r²SCAN relaxations of a search, in our DFT code, 16 runs (174 atoms): 52 to 713 s each on 8 vCPUs (AMD EPYC).", "relaxations with a learned potential, and not DFT, 2 runs (174 atoms): 5 to 8 s each on one shared H100.", "rough r²SCAN relaxations of a search, in our DFT code, 56 runs (174 atoms): 120 to 2,970 s each on 4 vCPUs (AMD EPYC, AMD EPYC 9755, Intel Xeon).", "r²SCAN relaxation and single point, in our DFT code, 5 runs (174 atoms): 188 to 1,754 s each on 8 vCPUs (AMD EPYC, AMD EPYC 9755, Intel Xeon).", "single points in HSE06, DD-PBE0, HISS, with the search for lower states, in our DFT code, 4 runs (174 atoms): 40 to 148 s each on one H100.", "HSE06 relaxation and single point, in our DFT code, 4 runs (174 atoms): 30 to 66 s each on one H100.", "r²SCAN force constants by finite differences, in our DFT code, 3 runs (174 atoms): 170 to 312 s each on 8 vCPUs (AMD EPYC, AMD EPYC 9755).", "the molecule O₂ in each method, in our DFT code (2 atoms): 68 s on one H200.", "the molecule H₂ in each method, in our DFT code (2 atoms): 68 s on one H200.", "rough r²SCAN relaxations of a search, in our DFT code (174 atoms): 8 s on one H200.", "r²SCAN relaxation and single point, in our DFT code (174 atoms): 13 s on one H200.", "single points in HSE06, DD-PBE0, HISS, with the search for lower states, in our DFT code (174 atoms): 37 s on one H200.", "HSE06 relaxation and single point, in our DFT code (174 atoms): 23 s on one H200.", "single points in r²SCAN, HSE06, DD-PBE0, HISS, with the search for lower states, in our DFT code (174 atoms): 114 s on one H200.", "single points in HSE06, with the search for lower states, in our DFT code (174 atoms): 35 s on one H200."]}